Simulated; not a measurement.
{"formula": "Rh2MnGe", "space_group": "Fm-3m", "property": "magnetic moments under pressure", "method": {"name": "r²SCAN, from cells of slightly less and more volume with the shape and atoms relaxed, at 0 K", "program": "dft", "known_error": "In our tests of r²SCAN on three strongly magnetic metals, the net moment's fall with pressure was within 12% of the measured one in two of them, but three times too small in YFe₂, and in 29 crystals whose d ln m/d ln V was 1 or more, another meta-GGA found no magnetic order in half, and typically differed by a factor of two in the rest."}, "notes": ["The remaining notes are on the crystal's structure and ground state.", "r²SCAN can give a metal moments that are too large, or that the real one lacks, and can choose the wrong order."], "values": {"log_moment_slope_with_log_volume": 0.18, "hydrostatic_bulk_modulus_GPa": 208}, "structure": {"cell": {"a": 6.036}, "sites": [["Rh", "8c", 0.25, 0.25, 0.25], ["Mn", "4a", 0, 0, 0], ["Ge", "4b", 0.5, 0.5, 0.5]], "relaxed_in": "r²SCAN", "starting_structure": "a calculated one from the Materials Project"}, "ground_state": {"method": "r²SCAN", "program": "dft", "energy_above_hull_meV_per_atom": 0, "magnetic_order": "ferromagnetic"}, "notes_on_the_results": {"notes": ["With 2% less and more volume (steps of 0.02 in ln V), and the shape and atoms relaxed, in the same magnetic order, the pressure changes by +4.36 and −3.94 GPa, which is a bulk modulus of 208 GPa.", "The integral of the spin density's size, which is 1.31 μB per atom, changes by −0.35% when squeezed and by +0.35% when stretched, so d ln m/d ln V is 0.18. The net moment changes by −0.005 and +0.006 μB per formula unit."]}, "run_times": {"this_property": ["r²SCAN relaxation in a fixed cell, 3 runs (4 atoms, 16×16×16 k-mesh, spin-polarised, 1 step): 13 to 22 s each on 16 vCPUs (AMD EPYC), summing to 48 s."]}}